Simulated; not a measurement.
{"material": "amorphous Zr₀.₆Ga₀.₄O₁.₁N₀.₄₇ on 4H-SiC", "family": "amorphous insulators on GaN and silicon carbide", "design": {"channel": "4H-SiC", "host": "Zr", "guest": "Ga", "share": 0.4, "nitrogen": 0.3}, "what": "one periodic stack of amorphous Zr₀.₆Ga₀.₄O₁.₁N₀.₄₇ and 4H-SiC(0001), with two interfaces", "formula": "Ga16Zr24C120H24N22O51Si120", "method": "Quenched from the melt with the learned potential PET-MAD, and partly relaxed in r²SCAN with the channel's inner planes held. The barriers use this stack's line-up, HSE06 edges for the channel, and dielectric-dependent PBE0 edges for the vibrating glass. The channel is two mirrored halves, whose backs are capped with hydrogen and face each other across a gap.", "check_against_measurements": {"summary": "Barriers for holes were compared with 18 photoemission values from three groups, mostly of simple oxides on GaN. A change of insulator within one group's values was 0.63 eV off, against 1.03 eV for predicting no change, but among the metal oxides alone it was hardly better than predicting no change. Barriers for electrons failed the same check (1.6 eV off, no better than no change), and oxynitrides, the interface's own dipole and the other properties are unchecked.", "properties": {"barrier for holes": {"bar": "missed, with an error in a change of 0.63 eV, where 0.5 was allowed and predicting no change gives 1.03", "least_change_taken_as_resolved": "0.65 eV"}}, "failed": {"barrier for electrons": "an error in a change of 1.63 eV, against a bar of 0.50 and 1.60 for predicting no change"}}, "known_limit": "Against 12 measured cases on GaN and SiC, ten of this method's conduction edges were within about 0.8 eV, as often high as low. MgO's was about 3 eV too low, and that of an oxide of Al and Ti 1.5 eV too high. So a change in the barrier for electrons between insulators was no better than predicting none.", "caveats": ["By our own rule, a cell is partly crystallised if its cations' strongest Bragg peak is over half a perfect crystal's. Glassy ones have 0.15 to 0.4 of it, and some lie between.", "The hybrid's gaps of these glasses can miss those of real films by about 2 eV either way. Silica's is 9.9 eV against a measured 8.9 (Afanas'ev and Stesmans, 2000), and MgO's barriers on GaN are 2.3 eV for holes and 0.1 for electrons, against a measured 1.2 and 2.8 (Supardan and colleagues, 2019)."], "quench_ps": 13.8, "partly_crystallised": false, "strongest_bragg_peak_of_the_cations": 0.232, "barriers_ev": {"electrons": 0.03, "holes": 0.895}, "r2scan_gap_at_one_k_point_ev": 2.691, "largest_force_left_ev_angstrom": 0.131, "structure_from_learned_potential": {"lattice_angstrom": [[9.228, 5.328, 0.0], [-9.228, 5.328, 0.0], [0.0, 0.0, 43.795]], "sites_fractional": [["Si", 0.9944, 0.4909, 0.6251], ["Si", 0.1613, 0.8294, 0.6262], ["Si", 0.9955, 0.9953, 0.6262], ["Si", 0.1585, 0.3268, 0.6261], ["Si", 0.329, 0.665, 0.6261], ["Si", 0.3253, 0.1643, 0.6259], ["Si", 0.494, 0.4974, 0.6259], ["Si", 0.6634, 0.835, 0.627], ["Si", 0.4934, 0.9981, 0.6256], ["Si", 0.6619, 0.3293, 0.6266], ["Si", 0.8336, 0.6656, 0.6269], ["Si", 0.8291, 0.1632, 0.6244], ["C", 0.1628, 0.6637, 0.6117], ["C", 0.3279, 0.9979, 0.6119], ["C", 0.161, 0.1626, 0.6113], ["C", 0.328, 0.4974, 0.612], ["C", 0.4964, 0.8323, 0.6121], ["C", 0.4947, 0.3308, 0.6117], ["C", 0.6641, 0.6665, 0.6132], ["C", 0.8295, 0.9964, 0.6113], ["C", 0.6615, 0.1633, 0.6116], ["C", 0.8284, 0.4967, 0.6116], ["C", 0.9969, 0.8306, 0.6114], ["C", 0.9953, 0.3276, 0.6103], ["Si", 0.166, 0.6663, 0.5685], ["Si", 0.3322, 0.9997, 0.5684], ["Si", 0.1657, 0.166, 0.5683], ["Si", 0.3323, 0.4994, 0.5686], ["Si", 0.4996, 0.8333, 0.5685], ["Si", 0.4991, 0.333, 0.5685], ["Si", 0.6666, 0.6668, 0.569], ["Si", 0.8328, 0.9991, 0.5683], ["Si", 0.6657, 0.1664, 0.5683], ["Si", 0.8322, 0.4995, 0.5686], ["Si", 0.9994, 0.8327, 0.5684], ["Si", 0.9993, 0.3323, 0.5678], ["C", 0.1667, 0.5, 0.554], ["C", 0.3333, 0.8333, 0.554], ["C", 0.1667, 1.0, 0.554], ["C", 0.3333, 0.3333, 0.554], ["C", 0.5, 0.6667, 0.554], ["C", 0.5, 0.1667, 0.554], ["C", 0.6667, 0.5, 0.554], ["C", 0.8333, 0.8333, 0.554], ["C", 0.6667, 1.0, 0.554], ["C", 0.8333, 0.3333, 0.554], ["C", 0.0, 0.6667, 0.554], ["C", 0.0, 0.1667, 0.554], ["Si", 0.1667, 0.5, 0.5108], ["Si", 0.3333, 0.8333, 0.5108], ["Si", 0.1667, 1.0, 0.5108], ["Si", 0.3333, 0.3333, 0.5108], ["Si", 0.5, 0.6667, 0.5108], ["Si", 0.5, 0.1667, 0.5108], ["Si", 0.6667, 0.5, 0.5108], ["Si", 0.8333, 0.8333, 0.5108], ["Si", 0.6667, 1.0, 0.5108], ["Si", 0.8333, 0.3333, 0.5108], ["Si", 0.0, 0.6667, 0.5108], ["Si", 0.0, 0.1667, 0.5108], ["C", 0.1667, 0.6667, 0.4963], ["C", 0.3333, 0.0, 0.4963], ["C", 0.1667, 0.1667, 0.4963], ["C", 0.3333, 0.5, 0.4963], ["C", 0.5, 0.8333, 0.4963], ["C", 0.5, 0.3333, 0.4963], ["C", 0.6667, 0.6667, 0.4963], ["C", 0.8333, 0.0, 0.4963], ["C", 0.6667, 0.1667, 0.4963], ["C", 0.8333, 0.5, 0.4963], ["C", 0.0, 0.8333, 0.4963], ["C", 0.0, 0.3333, 0.4963], ["Si", 0.1667, 0.6667, 0.4532], ["Si", 0.3333, 0.0, 0.4532], ["Si", 0.1667, 0.1667, 0.4532], ["Si", 0.3333, 0.5, 0.4532], ["Si", 0.5, 0.8333, 0.4532], ["Si", 0.5, 0.3333, 0.4532], ["Si", 0.6667, 0.6667, 0.4532], ["Si", 0.8333, 0.0, 0.4532], ["Si", 0.6667, 0.1667, 0.4532], ["Si", 0.8333, 0.5, 0.4532], ["Si", 0.0, 0.8333, 0.4532], ["Si", 0.0, 0.3333, 0.4532], ["C", 1.0, 0.5, 0.439], ["C", 0.1667, 0.8333, 0.439], ["C", 0.0, 0.0, 0.439], ["C", 0.1667, 0.3333, 0.439], ["C", 0.3333, 0.6667, 0.439], ["C", 0.3333, 0.1667, 0.439], ["C", 0.5, 0.5, 0.439], ["C", 0.6667, 0.8333, 0.439], ["C", 0.5, 1.0, 0.439], ["C", 0.6667, 0.3333, 0.439], ["C", 0.8333, 0.6667, 0.439], ["C", 0.8333, 0.1667, 0.439], ["Si", 1.0, 0.5, 0.3958], ["Si", 0.1667, 0.8333, 0.3958], ["Si", 0.0, 0.0, 0.3958], ["Si", 0.1667, 0.3333, 0.3958], ["Si", 0.3333, 0.6667, 0.3958], ["Si", 0.3333, 0.1667, 0.3958], ["Si", 0.5, 0.5, 0.3958], ["Si", 0.6667, 0.8333, 0.3958], ["Si", 0.5, 1.0, 0.3958], ["Si", 0.6667, 0.3333, 0.3958], ["Si", 0.8333, 0.6667, 0.3958], ["Si", 0.8333, 0.1667, 0.3958], ["C", 0.1667, 0.6667, 0.3814], ["C", 0.3333, 0.0, 0.3814], ["C", 0.1667, 0.1667, 0.3814], ["C", 0.3333, 0.5, 0.3814], ["C", 0.5, 0.8333, 0.3814], ["C", 0.5, 0.3333, 0.3814], ["C", 0.6667, 0.6667, 0.3814], ["C", 0.8333, 0.0, 0.3814], ["C", 0.6667, 0.1667, 0.3814], ["C", 0.8333, 0.5, 0.3814], ["C", 0.0, 0.8333, 0.3814], ["C", 0.0, 0.3333, 0.3814], ["H", 0.1667, 0.6667, 0.3569], ["H", 0.3333, 0.0, 0.3569], ["H", 0.1667, 0.1667, 0.3569], ["H", 0.3333, 0.5, 0.3569], ["H", 0.5, 0.8333, 0.3569], ["H", 0.5, 0.3333, 0.3569], ["H", 0.6667, 0.6667, 0.3569], ["H", 0.8333, 0.0, 0.3569], ["H", 0.6667, 0.1667, 0.3569], ["H", 0.8333, 0.5, 0.3569], ["H", 0.0, 0.8333, 0.3569], ["H", 0.0, 0.3333, 0.3569], ["Si", 0.0062, 0.5074, 0.9972], ["Si", 0.1721, 0.8424, 0.9994], ["Si", 0.0033, 0.0046, 0.9987], ["Si", 0.1682, 0.3368, 0.9998], ["Si", 0.3391, 0.6742, 0.9996], ["Si", 0.3369, 0.1718, 0.002], ["Si", 0.5027, 0.51, 0.0024], ["Si", 0.673, 0.8452, 0.0021], ["Si", 0.5057, 0.0095, 0.9989], ["Si", 0.6682, 0.3432, 0.9979], ["Si", 0.8388, 0.6777, 0.9997], ["Si", 0.8356, 0.1763, 0.9984], ["C", 0.1704, 0.6722, 0.0132], ["C", 0.3385, 0.0059, 0.0147], ["C", 0.1685, 0.1704, 0.0143], ["C", 0.3342, 0.5056, 0.0145], ["C", 0.503, 0.8412, 0.0143], ["C", 0.5042, 0.3418, 0.0143], ["C", 0.6715, 0.6752, 0.0149], ["C", 0.8398, 0.0115, 0.0139], ["C", 0.6702, 0.1768, 0.0133], ["C", 0.8368, 0.5067, 0.012], ["C", 0.0038, 0.8398, 0.0143], ["C", 0.002, 0.34, 0.0133], ["Si", 0.1669, 0.6671, 0.0568], ["Si", 0.3342, 0.0004, 0.0576], ["Si", 0.1663, 0.1668, 0.0574], ["Si", 0.3328, 0.5008, 0.0577], ["Si", 0.4999, 0.8348, 0.0575], ["Si", 0.5013, 0.3345, 0.0577], ["Si", 0.6679, 0.6682, 0.0579], ["Si", 0.835, 0.0028, 0.0573], ["Si", 0.6674, 0.1688, 0.0569], ["Si", 0.8341, 0.5008, 0.0566], ["Si", 0.0007, 0.8344, 0.0573], ["Si", 1.0, 0.3345, 0.0568], ["C", 0.1667, 0.5, 0.0717], ["C", 0.3333, 0.8333, 0.0717], ["C", 0.1667, 1.0, 0.0717], ["C", 0.3333, 0.3333, 0.0717], ["C", 0.5, 0.6667, 0.0717], ["C", 0.5, 0.1667, 0.0717], ["C", 0.6667, 0.5, 0.0717], ["C", 0.8333, 0.8333, 0.0717], ["C", 0.6667, 1.0, 0.0717], ["C", 0.8333, 0.3333, 0.0717], ["C", 0.0, 0.6667, 0.0717], ["C", 0.0, 0.1667, 0.0717], ["Si", 0.1667, 0.5, 0.115], ["Si", 0.3333, 0.8333, 0.115], ["Si", 0.1667, 1.0, 0.115], ["Si", 0.3333, 0.3333, 0.115], ["Si", 0.5, 0.6667, 0.115], ["Si", 0.5, 0.1667, 0.115], ["Si", 0.6667, 0.5, 0.115], ["Si", 0.8333, 0.8333, 0.115], ["Si", 0.6667, 1.0, 0.115], ["Si", 0.8333, 0.3333, 0.115], ["Si", 0.0, 0.6667, 0.115], ["Si", 0.0, 0.1667, 0.115], ["C", 0.1667, 0.6667, 0.1294], ["C", 0.3333, 0.0, 0.1294], ["C", 0.1667, 0.1667, 0.1294], ["C", 0.3333, 0.5, 0.1294], ["C", 0.5, 0.8333, 0.1294], ["C", 0.5, 0.3333, 0.1294], ["C", 0.6667, 0.6667, 0.1294], ["C", 0.8333, 0.0, 0.1294], ["C", 0.6667, 0.1667, 0.1294], ["C", 0.8333, 0.5, 0.1294], ["C", 0.0, 0.8333, 0.1294], ["C", 0.0, 0.3333, 0.1294], ["Si", 0.1667, 0.6667, 0.1725], ["Si", 0.3333, 0.0, 0.1725], ["Si", 0.1667, 0.1667, 0.1725], ["Si", 0.3333, 0.5, 0.1725], ["Si", 0.5, 0.8333, 0.1725], ["Si", 0.5, 0.3333, 0.1725], ["Si", 0.6667, 0.6667, 0.1725], ["Si", 0.8333, 0.0, 0.1725], ["Si", 0.6667, 0.1667, 0.1725], ["Si", 0.8333, 0.5, 0.1725], ["Si", 0.0, 0.8333, 0.1725], ["Si", 0.0, 0.3333, 0.1725], ["C", 1.0, 0.5, 0.1867], ["C", 0.1667, 0.8333, 0.1867], ["C", 0.0, 0.0, 0.1867], ["C", 0.1667, 0.3333, 0.1867], ["C", 0.3333, 0.6667, 0.1867], ["C", 0.3333, 0.1667, 0.1867], ["C", 0.5, 0.5, 0.1867], ["C", 0.6667, 0.8333, 0.1867], ["C", 0.5, 1.0, 0.1867], ["C", 0.6667, 0.3333, 0.1867], ["C", 0.8333, 0.6667, 0.1867], ["C", 0.8333, 0.1667, 0.1867], ["Si", 1.0, 0.5, 0.23], ["Si", 0.1667, 0.8333, 0.23], ["Si", 0.0, 0.0, 0.23], ["Si", 0.1667, 0.3333, 0.23], ["Si", 0.3333, 0.6667, 0.23], ["Si", 0.3333, 0.1667, 0.23], ["Si", 0.5, 0.5, 0.23], ["Si", 0.6667, 0.8333, 0.23], ["Si", 0.5, 1.0, 0.23], ["Si", 0.6667, 0.3333, 0.23], ["Si", 0.8333, 0.6667, 0.23], ["Si", 0.8333, 0.1667, 0.23], ["C", 0.1667, 0.6667, 0.2444], ["C", 0.3333, 0.0, 0.2444], ["C", 0.1667, 0.1667, 0.2444], ["C", 0.3333, 0.5, 0.2444], ["C", 0.5, 0.8333, 0.2444], ["C", 0.5, 0.3333, 0.2444], ["C", 0.6667, 0.6667, 0.2444], ["C", 0.8333, 0.0, 0.2444], ["C", 0.6667, 0.1667, 0.2444], ["C", 0.8333, 0.5, 0.2444], ["C", 0.0, 0.8333, 0.2444], ["C", 0.0, 0.3333, 0.2444], ["H", 0.1667, 0.6667, 0.2688], ["H", 0.3333, 0.0, 0.2688], ["H", 0.1667, 0.1667, 0.2688], ["H", 0.3333, 0.5, 0.2688], ["H", 0.5, 0.8333, 0.2688], ["H", 0.5, 0.3333, 0.2688], ["H", 0.6667, 0.6667, 0.2688], ["H", 0.8333, 0.0, 0.2688], ["H", 0.6667, 0.1667, 0.2688], ["H", 0.8333, 0.5, 0.2688], ["H", 0.0, 0.8333, 0.2688], ["H", 0.0, 0.3333, 0.2688], ["O", 0.2648, 0.5418, 0.8405], ["Zr", 0.0267, 0.3146, 0.9288], ["Zr", 0.4464, 0.2517, 0.8738], ["O", 0.7648, 0.9862, 0.8348], ["Zr", 0.5613, 0.709, 0.9346], ["N", 0.6615, 0.3577, 0.9549], ["O", 0.5009, 0.5187, 0.9645], ["Ga", 0.9317, 0.3832, 0.8611], ["O", 0.6631, 0.858, 0.6653], ["O", 0.8276, 0.834, 0.7218], ["O", 0.6082, 0.3165, 0.7748], ["O", 0.3453, 0.8075, 0.731], ["Ga", 0.421, 0.8954, 0.8882], ["Zr", 0.3031, 0.4823, 0.6921], ["Zr", 0.2763, 0.0596, 0.8101], ["N", 0.4703, 0.0813, 0.9019], ["O", 0.6427, 0.3933, 0.8795], ["Zr", 0.9639, 0.0442, 0.8654], ["O", 0.4768, 0.6674, 0.7156], ["N", 0.9912, 0.4721, 0.6633], ["O", 0.4591, 0.7531, 0.902], ["O", 0.8307, 0.1902, 0.96], ["Zr", 0.711, 0.6117, 0.8766], ["Zr", 0.2584, 0.0187, 0.9287], ["O", 0.9704, 0.1383, 0.9039], ["O", 0.8476, 0.3154, 0.9021], ["O", 0.1848, 0.4708, 0.9042], ["Ga", 0.1456, 0.1614, 0.6911], ["N", 0.649, 0.3231, 0.6659], ["O", 0.4521, 0.149, 0.7237], ["O", 0.3874, 0.02, 0.7756], ["Ga", 0.5815, 0.9418, 0.8193], ["N", 0.1238, 0.4734, 0.7207], ["N", 0.5398, 0.5664, 0.7705], ["N", 0.2805, 0.3263, 0.7253], ["Zr", 0.6226, 0.1552, 0.7511], ["O", 0.4275, 0.8777, 0.8464], ["N", 0.0048, 0.1854, 0.7818], ["O", 0.8405, 0.684, 0.9614], ["O", 0.6256, 0.4766, 0.7209], ["Ga", 0.6644, 0.4972, 0.6798], ["O", 0.2285, 0.7897, 0.904], ["N", 0.4758, 0.7661, 0.7973], ["O", 0.4802, 0.9979, 0.664], ["N", 0.1853, 0.8525, 0.9608], ["O", 0.8287, 0.3346, 0.7357], ["Ga", 0.125, 0.3315, 0.7512], ["Ga", 0.9242, 0.8526, 0.9317], ["O", 0.3493, 0.6799, 0.9613], ["Ga", 0.4753, 0.3593, 0.942], ["O", 0.5678, 0.6719, 0.8548], ["Ga", 0.8532, 0.5294, 0.9395], ["Zr", 0.2252, 0.9063, 0.7445], ["O", 0.6758, 0.0872, 0.7897], ["O", 0.1485, 0.8186, 0.6639], ["O", 0.494, 0.4989, 0.664], ["Zr", 0.3849, 0.6461, 0.7597], ["Zr", 0.0565, 0.7679, 0.8764], ["O", 0.3526, 0.3665, 0.8547], ["Ga", 0.016, 0.6354, 0.6812], ["Ga", 0.8343, 0.0051, 0.6856], ["N", 0.0799, 0.9515, 0.9003], ["Zr", 0.9667, 0.0077, 0.7545], ["N", 0.0137, 0.5147, 0.9563], ["Ga", 0.1902, 0.6914, 0.9436], ["Ga", 0.6558, 0.355, 0.8161], ["O", 0.6778, 0.8523, 0.9652], ["Zr", 0.0122, 0.5447, 0.751], ["Zr", 0.4454, 0.3475, 0.754], ["O", 0.1395, 0.1084, 0.8379], ["O", 0.1596, 0.3295, 0.9629], ["Zr", 0.7458, 0.6477, 0.7475], ["N", 0.0988, 0.9441, 0.7779], ["N", 0.0015, 0.2585, 0.846], ["O", 0.1466, 0.7174, 0.7796], ["O", 0.8118, 0.8152, 0.7843], ["N", 0.8428, 0.662, 0.667], ["N", 0.9907, 0.9926, 0.6656], ["Zr", 0.6249, 0.6917, 0.811], ["O", 0.6418, 0.0231, 0.7185], ["O", 0.3124, 0.2623, 0.7903], ["Zr", 0.189, 0.3305, 0.8194], ["O", 0.6902, 0.5399, 0.8267], ["O", 0.0388, 0.5813, 0.8487], ["O", 0.3495, 0.18, 0.9648], ["O", 0.523, 0.5272, 0.9078], ["Zr", 0.9371, 0.3131, 0.6968], ["Zr", 0.6607, 0.1839, 0.9309], ["N", 0.9686, 0.1406, 0.7157], ["N", 0.155, 0.3198, 0.6651], ["O", 0.8911, 0.7937, 0.8491], ["O", 0.7523, 0.7961, 0.9094], ["O", 0.4774, 0.1937, 0.8312], ["N", 0.885, 0.6295, 0.9026], ["O", 0.8267, 0.1563, 0.662], ["O", 0.8001, 0.3168, 0.8271], ["O", 0.3172, 0.1583, 0.6642], ["O", 0.1277, 0.0, 0.7183], ["Ga", 0.9733, 0.8407, 0.6922], ["O", 0.526, 0.03, 0.9616], ["Zr", 0.4883, 0.8466, 0.6966], ["Zr", 0.976, 0.7664, 0.8058], ["Zr", 0.2413, 0.7001, 0.8208], ["N", 0.0153, 0.6992, 0.7217], ["O", 0.3422, 0.6737, 0.664], ["O", 0.8627, 0.5913, 0.7753], ["Zr", 0.3626, 0.5363, 0.8786], ["Ga", 0.8625, 0.1775, 0.8119], ["N", 0.1696, 0.8544, 0.8322], ["Ga", 0.4824, 0.1671, 0.6821], ["N", 0.2009, 0.4907, 0.7822], ["O", 0.3392, 0.2422, 0.9128], ["O", 0.0052, 0.9975, 0.9614]]}, "structure_after_r2scan": {"lattice_angstrom": [[9.228, 5.328, 0.0], [-9.228, 5.328, 0.0], [0.0, 0.0, 43.795]], "sites_fractional": [["Si", 0.9962, 0.4919, 0.6249], ["Si", 0.1608, 0.8276, 0.627], ["Si", 0.9947, 0.9958, 0.6262], ["Si", 0.1601, 0.3272, 0.6265], ["Si", 0.3314, 0.6626, 0.6259], ["Si", 0.3267, 0.1625, 0.626], ["Si", 0.4964, 0.4961, 0.6254], ["Si", 0.6659, 0.8337, 0.6265], ["Si", 0.4954, 0.9961, 0.6253], ["Si", 0.663, 0.3286, 0.626], ["Si", 0.8346, 0.6636, 0.6268], ["Si", 0.83, 0.1628, 0.6249], ["C", 0.165, 0.6637, 0.612], ["C", 0.3285, 0.996, 0.6123], ["C", 0.1622, 0.1624, 0.6118], ["C", 0.3295, 0.4957, 0.6119], ["C", 0.4978, 0.8306, 0.6119], ["C", 0.4952, 0.3293, 0.6114], ["C", 0.6657, 0.6652, 0.6129], ["C", 0.8303, 0.9969, 0.6111], ["C", 0.663, 0.1623, 0.6115], ["C", 0.8301, 0.4964, 0.6114], ["C", 0.9976, 0.8307, 0.6117], ["C", 0.9964, 0.3275, 0.6105], ["Si", 0.1666, 0.6665, 0.5686], ["Si", 0.332, 0.9991, 0.5686], ["Si", 0.1659, 0.166, 0.5685], ["Si", 0.3323, 0.4989, 0.5685], ["Si", 0.4998, 0.833, 0.5684], ["Si", 0.4989, 0.3325, 0.5684], ["Si", 0.6669, 0.6667, 0.5688], ["Si", 0.8328, 0.9993, 0.5682], ["Si", 0.6662, 0.1661, 0.5683], ["Si", 0.8325, 0.4994, 0.5684], ["Si", 0.9995, 0.8327, 0.5686], ["Si", 0.9995, 0.3322, 0.568], ["C", 0.1667, 0.5, 0.554], ["C", 0.3333, 0.8333, 0.554], ["C", 0.1667, 1.0, 0.554], ["C", 0.3333, 0.3333, 0.554], ["C", 0.5, 0.6667, 0.554], ["C", 0.5, 0.1667, 0.554], ["C", 0.6667, 0.5, 0.554], ["C", 0.8333, 0.8333, 0.554], ["C", 0.6667, 1.0, 0.554], ["C", 0.8333, 0.3333, 0.554], ["C", 0.0, 0.6667, 0.554], ["C", 0.0, 0.1667, 0.554], ["Si", 0.1667, 0.5, 0.5108], ["Si", 0.3333, 0.8333, 0.5108], ["Si", 0.1667, 1.0, 0.5108], ["Si", 0.3333, 0.3333, 0.5108], ["Si", 0.5, 0.6667, 0.5108], ["Si", 0.5, 0.1667, 0.5108], ["Si", 0.6667, 0.5, 0.5108], ["Si", 0.8333, 0.8333, 0.5108], ["Si", 0.6667, 1.0, 0.5108], ["Si", 0.8333, 0.3333, 0.5108], ["Si", 0.0, 0.6667, 0.5108], ["Si", 0.0, 0.1667, 0.5108], ["C", 0.1667, 0.6667, 0.4963], ["C", 0.3333, 0.0, 0.4963], ["C", 0.1667, 0.1667, 0.4963], ["C", 0.3333, 0.5, 0.4963], ["C", 0.5, 0.8333, 0.4963], ["C", 0.5, 0.3333, 0.4963], ["C", 0.6667, 0.6667, 0.4963], ["C", 0.8333, 0.0, 0.4963], ["C", 0.6667, 0.1667, 0.4963], ["C", 0.8333, 0.5, 0.4963], ["C", 0.0, 0.8333, 0.4963], ["C", 0.0, 0.3333, 0.4963], ["Si", 0.1667, 0.6667, 0.4532], ["Si", 0.3333, 0.0, 0.4532], ["Si", 0.1667, 0.1667, 0.4532], ["Si", 0.3333, 0.5, 0.4532], ["Si", 0.5, 0.8333, 0.4532], ["Si", 0.5, 0.3333, 0.4532], ["Si", 0.6667, 0.6667, 0.4532], ["Si", 0.8333, 0.0, 0.4532], ["Si", 0.6667, 0.1667, 0.4532], ["Si", 0.8333, 0.5, 0.4532], ["Si", 0.0, 0.8333, 0.4532], ["Si", 0.0, 0.3333, 0.4532], ["C", 1.0, 0.5, 0.439], ["C", 0.1667, 0.8333, 0.439], ["C", 0.0, 0.0, 0.439], ["C", 0.1667, 0.3333, 0.439], ["C", 0.3333, 0.6667, 0.439], ["C", 0.3333, 0.1667, 0.439], ["C", 0.5, 0.5, 0.439], ["C", 0.6667, 0.8333, 0.439], ["C", 0.5, 1.0, 0.439], ["C", 0.6667, 0.3333, 0.439], ["C", 0.8333, 0.6667, 0.439], ["C", 0.8333, 0.1667, 0.439], ["Si", 1.0, 0.5, 0.3958], ["Si", 0.1667, 0.8333, 0.3958], ["Si", 0.0, 0.0, 0.3958], ["Si", 0.1667, 0.3333, 0.3958], ["Si", 0.3333, 0.6667, 0.3958], ["Si", 0.3333, 0.1667, 0.3958], ["Si", 0.5, 0.5, 0.3958], ["Si", 0.6667, 0.8333, 0.3958], ["Si", 0.5, 1.0, 0.3958], ["Si", 0.6667, 0.3333, 0.3958], ["Si", 0.8333, 0.6667, 0.3958], ["Si", 0.8333, 0.1667, 0.3958], ["C", 0.1667, 0.6667, 0.3814], ["C", 0.3333, 0.0, 0.3814], ["C", 0.1667, 0.1667, 0.3814], ["C", 0.3333, 0.5, 0.3814], ["C", 0.5, 0.8333, 0.3814], ["C", 0.5, 0.3333, 0.3814], ["C", 0.6667, 0.6667, 0.3814], ["C", 0.8333, 0.0, 0.3814], ["C", 0.6667, 0.1667, 0.3814], ["C", 0.8333, 0.5, 0.3814], ["C", 0.0, 0.8333, 0.3814], ["C", 0.0, 0.3333, 0.3814], ["H", 0.1667, 0.6667, 0.3569], ["H", 0.3333, 0.0, 0.3569], ["H", 0.1667, 0.1667, 0.3569], ["H", 0.3333, 0.5, 0.3569], ["H", 0.5, 0.8333, 0.3569], ["H", 0.5, 0.3333, 0.3569], ["H", 0.6667, 0.6667, 0.3569], ["H", 0.8333, 0.0, 0.3569], ["H", 0.6667, 0.1667, 0.3569], ["H", 0.8333, 0.5, 0.3569], ["H", 0.0, 0.8333, 0.3569], ["H", 0.0, 0.3333, 0.3569], ["Si", 0.0058, 0.5022, 0.9976], ["Si", 0.1716, 0.8375, 0.9999], ["Si", 0.0022, 0.0007, 0.9993], ["Si", 0.1672, 0.3323, 0.9999], ["Si", 0.3394, 0.6699, 0.9999], ["Si", 0.3354, 0.1675, 0.0019], ["Si", 0.5012, 0.5038, 0.0023], ["Si", 0.6712, 0.8398, 0.0015], ["Si", 0.5046, 0.0055, 0.9991], ["Si", 0.667, 0.3378, 0.9977], ["Si", 0.8386, 0.6735, 0.9997], ["Si", 0.8345, 0.1709, 0.9986], ["C", 0.1703, 0.6679, 0.0136], ["C", 0.3377, 0.0026, 0.0149], ["C", 0.168, 0.167, 0.0145], ["C", 0.3338, 0.5014, 0.0146], ["C", 0.5029, 0.8378, 0.0142], ["C", 0.5031, 0.337, 0.0143], ["C", 0.6704, 0.6706, 0.0146], ["C", 0.8375, 0.0062, 0.0139], ["C", 0.6697, 0.1727, 0.0133], ["C", 0.8362, 0.5027, 0.0121], ["C", 0.0032, 0.836, 0.0145], ["C", 0.0012, 0.3352, 0.0135], ["Si", 0.167, 0.6664, 0.057], ["Si", 0.3341, 1.0, 0.0576], ["Si", 0.1663, 0.1662, 0.0574], ["Si", 0.3327, 0.5001, 0.0576], ["Si", 0.4999, 0.8343, 0.0574], ["Si", 0.5011, 0.3337, 0.0576], ["Si", 0.6677, 0.6675, 0.0577], ["Si", 0.8344, 0.0017, 0.0572], ["Si", 0.6673, 0.1682, 0.0569], ["Si", 0.8338, 0.4999, 0.0566], ["Si", 0.0005, 0.8338, 0.0574], ["Si", 0.9998, 0.3336, 0.0569], ["C", 0.1667, 0.5, 0.0717], ["C", 0.3333, 0.8333, 0.0717], ["C", 0.1667, 1.0, 0.0717], ["C", 0.3333, 0.3333, 0.0717], ["C", 0.5, 0.6667, 0.0717], ["C", 0.5, 0.1667, 0.0717], ["C", 0.6667, 0.5, 0.0717], ["C", 0.8333, 0.8333, 0.0717], ["C", 0.6667, 1.0, 0.0717], ["C", 0.8333, 0.3333, 0.0717], ["C", 0.0, 0.6667, 0.0717], ["C", 0.0, 0.1667, 0.0717], ["Si", 0.1667, 0.5, 0.115], ["Si", 0.3333, 0.8333, 0.115], ["Si", 0.1667, 1.0, 0.115], ["Si", 0.3333, 0.3333, 0.115], ["Si", 0.5, 0.6667, 0.115], ["Si", 0.5, 0.1667, 0.115], ["Si", 0.6667, 0.5, 0.115], ["Si", 0.8333, 0.8333, 0.115], ["Si", 0.6667, 1.0, 0.115], ["Si", 0.8333, 0.3333, 0.115], ["Si", 0.0, 0.6667, 0.115], ["Si", 0.0, 0.1667, 0.115], ["C", 0.1667, 0.6667, 0.1294], ["C", 0.3333, 0.0, 0.1294], ["C", 0.1667, 0.1667, 0.1294], ["C", 0.3333, 0.5, 0.1294], ["C", 0.5, 0.8333, 0.1294], ["C", 0.5, 0.3333, 0.1294], ["C", 0.6667, 0.6667, 0.1294], ["C", 0.8333, 0.0, 0.1294], ["C", 0.6667, 0.1667, 0.1294], ["C", 0.8333, 0.5, 0.1294], ["C", 0.0, 0.8333, 0.1294], ["C", 0.0, 0.3333, 0.1294], ["Si", 0.1667, 0.6667, 0.1725], ["Si", 0.3333, 0.0, 0.1725], ["Si", 0.1667, 0.1667, 0.1725], ["Si", 0.3333, 0.5, 0.1725], ["Si", 0.5, 0.8333, 0.1725], ["Si", 0.5, 0.3333, 0.1725], ["Si", 0.6667, 0.6667, 0.1725], ["Si", 0.8333, 0.0, 0.1725], ["Si", 0.6667, 0.1667, 0.1725], ["Si", 0.8333, 0.5, 0.1725], ["Si", 0.0, 0.8333, 0.1725], ["Si", 0.0, 0.3333, 0.1725], ["C", 1.0, 0.5, 0.1867], ["C", 0.1667, 0.8333, 0.1867], ["C", 0.0, 0.0, 0.1867], ["C", 0.1667, 0.3333, 0.1867], ["C", 0.3333, 0.6667, 0.1867], ["C", 0.3333, 0.1667, 0.1867], ["C", 0.5, 0.5, 0.1867], ["C", 0.6667, 0.8333, 0.1867], ["C", 0.5, 1.0, 0.1867], ["C", 0.6667, 0.3333, 0.1867], ["C", 0.8333, 0.6667, 0.1867], ["C", 0.8333, 0.1667, 0.1867], ["Si", 1.0, 0.5, 0.23], ["Si", 0.1667, 0.8333, 0.23], ["Si", 0.0, 0.0, 0.23], ["Si", 0.1667, 0.3333, 0.23], ["Si", 0.3333, 0.6667, 0.23], ["Si", 0.3333, 0.1667, 0.23], ["Si", 0.5, 0.5, 0.23], ["Si", 0.6667, 0.8333, 0.23], ["Si", 0.5, 1.0, 0.23], ["Si", 0.6667, 0.3333, 0.23], ["Si", 0.8333, 0.6667, 0.23], ["Si", 0.8333, 0.1667, 0.23], ["C", 0.1667, 0.6667, 0.2444], ["C", 0.3333, 0.0, 0.2444], ["C", 0.1667, 0.1667, 0.2444], ["C", 0.3333, 0.5, 0.2444], ["C", 0.5, 0.8333, 0.2444], ["C", 0.5, 0.3333, 0.2444], ["C", 0.6667, 0.6667, 0.2444], ["C", 0.8333, 0.0, 0.2444], ["C", 0.6667, 0.1667, 0.2444], ["C", 0.8333, 0.5, 0.2444], ["C", 0.0, 0.8333, 0.2444], ["C", 0.0, 0.3333, 0.2444], ["H", 0.1667, 0.6667, 0.2688], ["H", 0.3333, 0.0, 0.2688], ["H", 0.1667, 0.1667, 0.2688], ["H", 0.3333, 0.5, 0.2688], ["H", 0.5, 0.8333, 0.2688], ["H", 0.5, 0.3333, 0.2688], ["H", 0.6667, 0.6667, 0.2688], ["H", 0.8333, 0.0, 0.2688], ["H", 0.6667, 0.1667, 0.2688], ["H", 0.8333, 0.5, 0.2688], ["H", 0.0, 0.8333, 0.2688], ["H", 0.0, 0.3333, 0.2688], ["O", 0.2592, 0.5122, 0.8397], ["Zr", 0.0231, 0.2885, 0.9282], ["Zr", 0.4427, 0.2193, 0.8722], ["O", 0.7623, 0.9585, 0.8351], ["Zr", 0.5606, 0.6924, 0.9345], ["N", 0.6622, 0.3485, 0.955], ["O", 0.4996, 0.5066, 0.9644], ["Ga", 0.9318, 0.3578, 0.8602], ["O", 0.669, 0.8518, 0.6645], ["O", 0.8307, 0.804, 0.7231], ["O", 0.6208, 0.2941, 0.774], ["O", 0.3505, 0.8334, 0.7217], ["Ga", 0.4234, 0.8717, 0.8874], ["Zr", 0.3203, 0.4723, 0.6929], ["Zr", 0.2649, 0.0245, 0.8086], ["N", 0.4692, 0.0566, 0.9012], ["O", 0.6344, 0.3648, 0.8804], ["Zr", 0.9596, 0.0174, 0.8654], ["O", 0.4692, 0.6563, 0.7181], ["N", 0.9952, 0.4752, 0.6633], ["O", 0.4585, 0.7267, 0.9004], ["O", 0.8282, 0.1812, 0.9602], ["Zr", 0.7114, 0.5866, 0.8775], ["Zr", 0.2675, 0.005, 0.9294], ["O", 0.9607, 0.1052, 0.9049], ["O", 0.8478, 0.2919, 0.9019], ["O", 0.1812, 0.4391, 0.9029], ["Ga", 0.1488, 0.1523, 0.6906], ["N", 0.6512, 0.3225, 0.6649], ["O", 0.4906, 0.1614, 0.7224], ["O", 0.3731, 0.0032, 0.7725], ["Ga", 0.5813, 0.9054, 0.8175], ["N", 0.1503, 0.473, 0.7208], ["N", 0.5029, 0.5054, 0.7741], ["N", 0.2879, 0.3041, 0.7238], ["Zr", 0.6408, 0.1378, 0.7487], ["O", 0.4297, 0.8521, 0.8454], ["N", 0.9901, 0.1324, 0.7836], ["O", 0.8437, 0.6788, 0.9614], ["O", 0.6322, 0.4707, 0.7217], ["Ga", 0.6659, 0.492, 0.6803], ["O", 0.2315, 0.7669, 0.9046], ["N", 0.4709, 0.728, 0.7966], ["O", 0.4868, 0.9947, 0.6635], ["N", 0.1854, 0.8424, 0.9614], ["O", 0.8467, 0.3071, 0.7362], ["Ga", 0.1126, 0.2736, 0.7495], ["Ga", 0.9257, 0.8545, 0.9324], ["O", 0.3493, 0.672, 0.9617], ["Ga", 0.4769, 0.3484, 0.9407], ["O", 0.5648, 0.6353, 0.8537], ["Ga", 0.8533, 0.5199, 0.9406], ["Zr", 0.2057, 0.8616, 0.7445], ["O", 0.6694, 0.0535, 0.7881], ["O", 0.1414, 0.8138, 0.6647], ["O", 0.4989, 0.496, 0.6637], ["Zr", 0.3723, 0.59, 0.7611], ["Zr", 0.0596, 0.7472, 0.8786], ["O", 0.3507, 0.3384, 0.8536], ["Ga", 0.0127, 0.6307, 0.6834], ["Ga", 0.8263, 0.0102, 0.6885], ["N", 0.0811, 0.9286, 0.9022], ["Zr", 0.9605, 0.9635, 0.7568], ["N", 0.0131, 0.5058, 0.9571], ["Ga", 0.1882, 0.679, 0.9448], ["Ga", 0.6587, 0.3248, 0.8154], ["O", 0.6731, 0.8417, 0.9645], ["Zr", 0.0273, 0.4957, 0.7565], ["Zr", 0.4425, 0.3038, 0.7536], ["O", 0.1387, 0.0785, 0.8392], ["O", 0.1577, 0.3212, 0.9631], ["Zr", 0.7967, 0.6183, 0.7458], ["N", 0.0784, 0.8881, 0.7801], ["N", 0.0002, 0.2294, 0.8465], ["O", 0.1881, 0.6894, 0.7767], ["O", 0.8007, 0.7558, 0.7835], ["N", 0.8436, 0.6575, 0.6673], ["N", 0.9861, 0.9962, 0.6658], ["Zr", 0.6107, 0.6414, 0.809], ["O", 0.6677, 0.0024, 0.7157], ["O", 0.2918, 0.2159, 0.7877], ["Zr", 0.1836, 0.2944, 0.8194], ["O", 0.709, 0.5159, 0.8271], ["O", 0.0289, 0.5556, 0.8464], ["O", 0.3493, 0.1723, 0.9647], ["O", 0.5234, 0.5065, 0.9085], ["Zr", 0.9735, 0.3247, 0.6943], ["Zr", 0.6623, 0.1745, 0.9305], ["N", 0.9858, 0.1336, 0.7172], ["N", 0.1546, 0.3193, 0.6659], ["O", 0.8904, 0.7703, 0.8519], ["O", 0.752, 0.7745, 0.9097], ["O", 0.4737, 0.1674, 0.8292], ["N", 0.8844, 0.6001, 0.9019], ["O", 0.8319, 0.1598, 0.6628], ["O", 0.794, 0.2779, 0.8278], ["O", 0.3199, 0.1546, 0.6645], ["O", 0.1189, 0.9659, 0.7191], ["Ga", 0.9646, 0.8408, 0.6891], ["O", 0.5225, 0.0256, 0.9618], ["Zr", 0.4907, 0.8317, 0.6944], ["Zr", 0.9582, 0.7147, 0.8115], ["Zr", 0.2473, 0.6804, 0.8213], ["N", 0.9977, 0.6518, 0.7258], ["O", 0.3478, 0.6636, 0.6636], ["O", 0.8848, 0.5483, 0.7799], ["Zr", 0.3605, 0.507, 0.8774], ["Ga", 0.8574, 0.1427, 0.8121], ["N", 0.1656, 0.821, 0.8332], ["Ga", 0.4896, 0.1616, 0.6809], ["N", 0.1707, 0.4283, 0.7808], ["O", 0.3422, 0.222, 0.9118], ["O", 0.0024, 0.9946, 0.9622]]}, "definitions": "The barrier for holes is the channel's valence edge less the insulator's, and that for electrons is the insulator's conduction edge less the channel's. By our own rule, the glass's valence edge passes over one filled level for every 20 anions, which in oxides usually puts it 0.2 to 0.7 eV under the highest, and with nitrogen can put it further. Its conduction edge passes over up to as many empty levels that are spread over fewer than ten atoms.", "run_times": ["r²SCAN and HSE06 on the channel's crystal (8 atoms): 8 s on 16 vCPUs (Intel Xeon).", "melt, quench and vibrations of the glass with PET-MAD, 6 runs (110 atoms): 1,210 to 2,549 s each on 4 vCPUs (AMD EPYC, Intel Xeon).", "r²SCAN relaxation of the glass in the DFT code, 6 runs (110 atoms): 257 to 848 s each on 16 vCPUs (Intel Xeon).", "levels of the glass in the DFT code, once with HSE06 and twice with dielectric-dependent PBE0, 6 runs (110 atoms): 378 to 1,066 s each on 16 vCPUs (Intel Xeon).", "melt and quench of the insulator on the channel with PET-MAD, 10 runs (281 atoms): 705 to 1,694 s each on 16 vCPUs (AMD EPYC, Intel Xeon).", "r²SCAN relaxation of the stack in the DFT code, 10 runs (377 atoms): 244 to 441 s each on 16 vCPUs (Intel Xeon)."]}